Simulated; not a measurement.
{"formula": "InGa7N8", "space_group": "Cm", "property": "Seebeck coefficient against doping and temperature", "of": {"carriers": "holes"}, "method": {"name": "Boltzmann equation at a constant relaxation time, on HSE06's bands with spin–orbit coupling, as our own script fitted them to its levels and r²SCAN's", "program": "The DFT code and BoltzTraP2 26.3.1"}, "notes": ["BoltzTraP2 interpolated the bands from 196 k-points that symmetry leaves distinct, and misses further points near the edges by about 1 meV.", "Each mass is that of one parabolic band with as many holes and the same conductivity or Seebeck coefficient.", "The values without an axis are for grains of all orientations side by side. In so low a symmetry the axes are the conductivity's principal ones, which are found anew at each doping and temperature.", "While one sign of carrier conducts, the coefficient depends on how the relaxation time changes with energy, and not on its length. The second set of values has scattering in proportion to the density of states, which in doped crystals missed measurements by more, nearly always falling short, and sometimes had the wrong sign.", "Doping only moves the Fermi level in the static crystal's bands, which is crude at 10²¹ per cm³. Phonon drag and polarons are left out, and whether the crystal can be so doped or so heated isn't calculated.", "The remaining notes are on the crystal's structure and ground state.", "The gap in r²SCAN is typically 20 to 30% too narrow, by our tests."], "caution": "Some of these results are doubtful; see the notes after them.", "structure": {"cell": {"a": 10.509, "b": 6.455, "c": 7.669, "beta": 133.15}, "sites": [["In", "2a", 0, 0, 0], ["Ga", "2a", 0.0865, 0, 0.6668], ["Ga", "2a", 0.501, 0, 0.0054], ["Ga", "2a", 0.578, 0, 0.6665], ["Ga", "4b", 0.2498, 0.2524, 0.5026], ["Ga", "4b", 0.3363, 0.2496, 0.1729], ["N", "2a", 0.2018, 0, 0.0009], ["N", "2a", 0.2747, 0, 0.6686], ["N", "2a", 0.69, 0, 0.0039], ["N", "2a", 0.7544, 0, 0.6489], ["N", "4b", 0.0246, 0.2636, 0.1807], ["N", "4b", 0.4376, 0.2522, 0.5038]], "relaxed_in": "r²SCAN", "starting_structure": "an ordered model of a disordered alloy, made by putting other elements into a structure from the Materials Project or the Crystallography Open Database and relaxing it with the learned potential PET-OMat"}, "values": {"net_doping_per_cm3": [1e+18, 1e+19, 1e+20, 1e+21], "seebeck_coefficient_microvolt_per_K": {"300 K": [611, 414, 225, 83], "600 K": [713, 515, 320, 143], "900 K": [767, 569, 372, 184]}, "seebeck_coefficient_with_scattering_by_density_of_states_microvolt_per_K": {"300 K": [541, 345, 168, 57], "600 K": [652, 454, 262, 104], "900 K": [711, 513, 318, 141]}, "seebeck_coefficient_by_axis_microvolt_per_K": {"best conducting": {"300 K": [606, 409, 221, 82], "600 K": [710, 512, 317, 142], "900 K": [766, 568, 371, 185]}, "second": {"300 K": [609, 411, 222, 81], "600 K": [710, 512, 316, 141], "900 K": [765, 567, 370, 184]}, "third": {"300 K": [621, 424, 234, 86], "600 K": [720, 522, 326, 146], "900 K": [771, 572, 375, 185]}}, "conductivity_over_relaxation_time_1e18_per_ohm_m_s": {"300 K": [0.018, 0.18, 1.8, 18], "600 K": [0.018, 0.18, 1.8, 18], "900 K": [0.018, 0.18, 1.8, 18]}, "conductivity_over_relaxation_time_by_axis_1e18_per_ohm_m_s": {"best conducting": {"300 K": [0.02, 0.2, 2.0, 19], "600 K": [0.019, 0.19, 1.9, 19], "900 K": [0.019, 0.19, 1.9, 19]}, "second": {"300 K": [0.019, 0.19, 1.9, 19], "600 K": [0.019, 0.19, 1.9, 19], "900 K": [0.019, 0.19, 1.9, 19]}, "third": {"300 K": [0.015, 0.15, 1.5, 17], "600 K": [0.016, 0.16, 1.6, 17], "900 K": [0.017, 0.17, 1.7, 17]}}, "fermi_level_below_the_valence_band_top_eV": {"300 K": [-0.11, -0.05, 0.02, 0.14], "600 K": [-0.29, -0.17, -0.04, 0.13], "900 K": [-0.48, -0.3, -0.12, 0.1]}, "conductivity_mass_in_electron_masses": {"300 K": [1.6, 1.6, 1.6, 1.5], "600 K": [1.6, 1.6, 1.6, 1.5], "900 K": [1.6, 1.6, 1.6, 1.5]}, "seebeck_mass_in_electron_masses": {"300 K": [2.5, 2.5, 2.6, 2.9], "600 K": [2.7, 2.7, 2.8, 2.9], "900 K": [2.8, 2.8, 2.8, 2.8]}, "highest_power_factor_over_relaxation_time_1e10_W_per_m_K2_s": {"300 K": 13, "600 K": 38, "900 K": 62}, "doping_at_that_power_factor_per_cm3": {"300 K": 7e+20, "600 K": 1e+21, "900 K": 1e+21}, "seebeck_coefficient_at_that_power_factor_microvolt_per_K": {"300 K": 100, "600 K": 143, "900 K": 184}, "gap_of_these_bands_eV": 2.69}, "ground_state": {"method": "r²SCAN", "program": "dft", "energy_above_hull_meV_per_atom": 30, "magnetic_order": "none"}, "notes_on_the_results": {"notes": ["The bands are r²SCAN's, corrected by a fit to HSE06's own levels at 40 k-points. Near the edges the fit misses a point that is left out of it by about 2 meV, on average.", "The bands have a gap of 2.69 eV, against a gap of 1.87 eV in r²SCAN with spin–orbit coupling.", "Within 0.3 eV of their top, the valence bands have maxima at Γ (one valley, shared by 2 bands) and at Γ (one valley, 0.07 eV lower).", "The highest power factor is sought among the dopings of 10¹⁷ to 10²¹ per cm³ that give the coefficient the carriers' own sign, and leave the Fermi level within 0.5 eV of the gap. At 600 and 900 K it is still rising at one of those limits."], "on_the_method": {"known_error": "In our only tests with gaps over 1 eV in r²SCAN, on three oxides and TiCoSb, whose gaps reach 2.2 eV, it fell short of all 14 measured coefficients, typically by a third."}}, "run_times": {"this_property": ["r²SCAN+SOC single point with band energies, 6 runs (16 atoms, 45 k-points): from 14 s (bands at 10 k-points) to 50 s (bands at 97 k-points) on 16 vCPUs (AMD EPYC), summing to 2.7 min.", "Gaussian-process model of a hybrid's correction to the bands, 3 runs: 1 to 2 s each on 4 vCPUs (AMD EPYC), summing to 5 s.", "HSE06+SOC single point with band energies, 3 runs (16 atoms, 3×3×3 k-mesh, light settings): from 2.3 min (bands at 9 k-points) to 3.7 min (bands at 12 k-points) on 16 vCPUs (AMD EPYC), summing to 8.6 min.", "BoltzTraP2, band interpolation and Boltzmann transport (16 atoms, 14 bands, 196 irreducible k-points): 23 s on 4 vCPUs (AMD EPYC).", "BoltzTraP2, band interpolation and search for valleys (16 atoms, 14 bands, 196 irreducible k-points): 16 s on 4 vCPUs (AMD EPYC).", "Together these used 3.1 vCPU-hours."]}}